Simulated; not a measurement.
{"material": "amorphous Ge₁₁Sb₁₀Te₇₉", "nominal_atomic_percent": {"Ge": 11.0, "Sb": 10.0, "Te": 79.0}, "how_its_cells_were_made": "A learned potential (a NEP) cooled 6 melts of about 100 atoms (starting temperature 1200 K) at 0.7 K/ps, under 0.3 GPa, and another, PET-MAD, annealed them. VASP, in r²SCAN+rVV10 without spin, then relaxed each glass's atoms and volume at 0 K. The melts were cooled under a load, which was chosen to bring six trial glasses near their measured densities. So fast a quench leaves more disorder than a real glass has, and the composition may really crystallise or unmix.", "cell": "Number 1 of 6. One cell's values scatter about the glass's.", "atoms_in_the_cell": {"Ge": 11, "Sb": 10, "Te": 79}, "structure": {"method": "A learned potential's quench, last relaxed in r²SCAN+rVV10 by our DFT code.", "cubic_cell_side_angstrom": 15.246, "positions_angstrom": {"Ge": [[14.83, 9.11, 12.82], [0.71, 0.43, 2.51], [13.72, 4.09, 1.86], [5.98, 13.35, 13.53], [10.47, 5.34, 2.83], [6.0, 6.4, 5.46], [0.7, 11.29, 5.4], [11.53, 11.02, 12.43], [14.35, 12.41, 2.6], [0.79, 1.53, 12.66], [4.84, 9.54, 3.6]], "Sb": [[10.2, 13.47, 9.97], [3.22, 11.65, 1.02], [3.58, 3.13, 6.76], [3.87, 8.77, 12.32], [12.69, 8.03, 0.41], [11.33, 13.27, 4.63], [7.45, 12.47, 4.06], [6.67, 11.75, 10.1], [6.38, 5.16, 9.07], [10.62, 3.83, 8.31]], "Te": [[13.37, 10.76, 14.31], [3.84, 1.33, 2.95], [7.92, 4.77, 6.07], [12.78, 5.1, 4.26], [4.71, 1.7, 13.46], [2.73, 15.03, 5.79], [5.35, 2.36, 8.79], [1.64, 9.28, 6.91], [8.05, 4.53, 14.2], [4.02, 5.98, 7.18], [1.96, 14.75, 8.45], [9.9, 2.16, 0.69], [8.96, 14.84, 3.83], [6.63, 6.74, 13.36], [5.38, 3.08, 0.51], [5.83, 2.31, 4.66], [1.1, 2.62, 8.52], [0.32, 5.83, 1.46], [8.45, 1.15, 7.71], [9.21, 10.79, 9.31], [0.66, 13.4, 0.71], [1.99, 7.66, 10.45], [9.97, 8.36, 14.86], [9.45, 7.66, 3.13], [12.57, 4.45, 10.19], [12.53, 2.65, 5.68], [8.37, 15.11, 0.87], [10.23, 4.77, 12.35], [0.3, 7.07, 5.76], [12.53, 7.45, 8.91], [6.37, 9.0, 5.65], [11.88, 12.68, 1.81], [5.92, 9.69, 1.17], [15.13, 9.96, 3.15], [14.77, 5.83, 8.02], [13.76, 0.27, 9.65], [11.84, 15.08, 13.57], [10.19, 6.5, 7.4], [5.51, 14.94, 6.2], [10.94, 15.05, 7.48], [2.75, 11.39, 12.93], [8.64, 3.53, 10.44], [13.44, 11.63, 6.72], [14.73, 14.21, 4.49], [12.08, 8.73, 3.14], [2.88, 4.48, 0.33], [3.22, 7.56, 3.1], [11.41, 0.92, 11.13], [7.69, 7.91, 9.07], [2.48, 2.81, 11.12], [4.89, 5.54, 11.6], [9.57, 11.24, 5.45], [10.19, 8.78, 12.14], [5.42, 5.89, 2.99], [1.62, 8.85, 14.42], [2.01, 3.57, 2.83], [15.23, 2.24, 5.64], [7.51, 14.66, 9.75], [7.3, 11.14, 13.04], [5.07, 13.76, 0.72], [13.5, 6.86, 12.66], [13.59, 1.51, 1.72], [8.24, 11.07, 1.7], [8.76, 3.41, 3.01], [11.67, 5.1, 0.48], [7.61, 0.17, 13.27], [0.13, 9.75, 10.32], [2.34, 0.6, 14.55], [5.24, 12.22, 7.34], [9.82, 12.98, 13.15], [12.24, 9.18, 6.65], [15.2, 14.5, 11.72], [2.74, 11.92, 8.45], [5.25, 9.2, 9.61], [14.22, 3.22, 13.42], [12.8, 11.84, 10.35], [3.56, 11.78, 3.93], [4.2, 13.59, 11.66], [0.58, 5.24, 12.19]]}}, "density": {"method": "The volume that VASP's r²SCAN+rVV10 gave after the learned potential's quench.", "known_error": "It was about 4% under the measured density in 32 chalcogenide glasses and films.", "g_per_cm3": 5.67}, "thermal_conductivity": {"method": "Calculated by the harmonic theory of Allen and Feldman, in r²SCAN+rVV10 without spin, by our plane-wave PAW DFT code. That relaxed the cell's atoms again at its volume, to 0.003 eV/Å, and found its force constants by perturbation theory, at 300 eV and Γ. They were interpolated to 4×4×4 wavevectors. The long-ranged forces of the Born charges are left out in this cell, where the filled and empty levels at that k-point, which may be a defect's, lie within 0.5 eV, and the levels there are smeared by 0.05 eV. A mode's diffusivity sums its couplings to the others by the heat flux, and we gave that sum's delta function a Gaussian's standard deviation of 0.26 meV, which is four spacings of the lower half of the modes. The modes have Bose–Einstein statistics, and the structure is frozen at every temperature. Anharmonicity, the long free paths of sound waves, any electrons' heat and a film's interfaces are left out.", "known_error": "It usually reads low, and it failed its check on changes. For about 35 chalcogenide glasses and films at room temperature, it gave a median of about 0.75 of the measured value, and 0.6 to 1.15 for eight in ten. Most bulk selenides read about 0.7, as did Ge₂Sb₂Te₅, the best-measured film, while one laboratory's films and two Te-rich glasses mostly read high. It followed the changes among bulk Ge–Ga–Se glasses, but among like tellurides it did worse than assuming none. Other temperatures are unchecked, and many such glasses soften or crystallise below 600 K.", "at_300_k_w_per_m_k": 0.137, "along_x_y_and_z_at_300_k_w_per_m_k": [0.149, 0.135, 0.125], "by_temperature_w_per_m_k": {"100 K": 0.13, "150 K": 0.134, "200 K": 0.135, "250 K": 0.136, "300 K": 0.137, "400 K": 0.137, "500 K": 0.137, "600 K": 0.137}}, "run_times": ["r²SCAN+rVV10 relaxation, perturbation theory and Allen–Feldman sums in our DFT code (100 atoms): 3,468 s on 16 vCPUs (AMD EPYC)."]}